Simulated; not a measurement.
{"formula": "Tl2PuO4", "space_group": "C2/m", "property": "a calculation that gave no result", "of": {"calculation": "the phonons' Boltzmann equation", "settings": {"functional": "r2SCAN", "temperature": 300, "grain": 100}}, "method": {"name": "the phonons' Boltzmann equation, for the crystal as relaxed in r²SCAN", "program": "dft"}, "notes": ["The remaining notes are on the crystal's structure and ground state.", "A partly filled 5f shell has several states in r²SCAN, and a calculation can end in one that is up to 0.1 eV per atom above the lowest, with another gap and another ranking of the magnetic orders. An order of the 5f electrons can distort a crystal far more here than it really does: in our tests it strained a cubic one by 3.5%.", "r²SCAN puts the filled 5f levels of plutonium too high and the empty ones too low, so the real gap may be much wider than r²SCAN's, as it was by 1.5 to 2 eV in our tests of three dioxides.", "With spin–orbit coupling a gap in r²SCAN is usually too narrow, so it needn't be nearer the real one than the gap without.", "r²SCAN can choose the wrong magnetic order, or give one to a crystal that really has none."], "caution": "The crystal's structure or ground state is in some doubt; see the notes after the results.", "structure": {"cell": {"a": 13.778, "b": 4.401, "c": 4.383, "beta": 101.13}, "sites": [["Tl", "4i", 0.3554, 0, 0.3934], ["Pu", "2a", 0, 0, 0], ["O", "2b", 0, 0.5, 0], ["O", "2c", 0, 0, 0.5], ["O", "4i", 0.1363, 0, 0.0645]], "relaxed_in": "r²SCAN", "starting_structure": "a calculated one, made by putting other elements into a structure from the Materials Project or the Crystallography Open Database and relaxing it with the learned potential PET-OMat"}, "ground_state": {"method": "r²SCAN", "program": "dft", "energy_above_hull_meV_per_atom": 64, "magnetic_order": "antiferromagnetic"}, "notes_on_the_results": {"notes": ["It was stopped before it finished.", "The remaining notes are on the crystal's structure and ground state.", "The crystal's relaxation began in space group I4/mmm with 7 atoms in the primitive cell, and didn't keep that symmetry.", "The ground state's moments on plutonium are the spins alone, without the orbital moments that spin–orbit coupling brings. The real moments on plutonium, and their order, may be quite different, or they may vanish."]}, "run_times": {"this_calculation": ["PBEsol+U single point, 4 runs (14 atoms, spin-polarised): from 7 s (24 k-points, light settings) to 34 s (36 k-points) on 4 vCPUs (Intel Xeon), summing to 83 s.", "PBEsol+U single point (14 atoms, 192 k-points, spin-polarised): 24 s on 16 vCPUs (Intel Xeon).", "Drawing of randomly displaced supercells: 2 s on 4 vCPUs (AMD EPYC).", "PBEsol+U search for the lowest filling of the orbitals, 2 runs (14 atoms, spin-polarised, light settings): 8 s (16 k-points) and 42 s (10 k-points) on 4 vCPUs (Intel Xeon).", "r²SCAN single point, 80 runs (spin-polarised): from 3.6 min (42 atoms, 2×2×2 k-mesh) to 55 min (70 atoms, 4 k-points) on 16 vCPUs (Intel Xeon), summing to 25 h.", "r²SCAN single point, 20 runs (70 atoms, spin-polarised): from 21 min (2×2×2 k-mesh) to 82 min (8 k-points) on 32 vCPUs (Intel Xeon), summing to 13 h.", "PBEsol+U relaxation, 2 runs (14 atoms, spin-polarised): 56 s (200 k-points, 2 steps) and 2.0 min (80 k-points, 15 steps) on 16 vCPUs (Intel Xeon).", "PBEsol+U single point with band energies, 3 runs (14 atoms, 200 k-points, spin-polarised): from 15 s (bands at 157 k-points) to 21 s (bands at 36 k-points) on 16 vCPUs, summing to 56 s.", "PBEsol+U DFPT permittivity and Born charges with their ground state (14 atoms, 108 k-points, 432-point k-mesh for the field's response in a reduced basis, spin-polarised): 3.0 min on 32 vCPUs (Intel Xeon).", "r²SCAN single point, with its SCF unconverged, 25 runs (spin-polarised): from 7.8 min (56 atoms, 8 k-points) to 44 min (70 atoms, 18 k-points) on 16 vCPUs (Intel Xeon), summing to 8.5 h.", "Together these used 966 vCPU-hours."]}}